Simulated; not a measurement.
{"case": "Sb in place of Si at the interface of C54-TiSi₂(311) on Si(111)", "method": "The results below are calculated by density functional theory, and not measured. Each follows the name of its functional. The learned potential PET-MAD relaxed 306 starting structures. From its lowest, undistorted sites and displacements of the best, r²SCAN in our DFT code (PAW, 500 eV, Gaussian smearing of 0.1 eV) relaxed 27 to 0.02 eV/Å on a shifted 3×2 k-mesh, and gave the listed sites' values on 6×4. The slab has a dipole correction. Its two ends are held, at the distance that PET-MAD's relaxation or else the clean cell gave, unless r²SCAN's stress across it was over 0.3 GPa and so reset that. HSE06, also in our DFT code, ran on the whole cell at r²SCAN's structures. Its value is its difference from r²SCAN on 4×3, added to r²SCAN's. Taking that on 3×2 instead moves the energies and shifts that are given by up to 0.01 eV. For 3 of HSE06's sites our DFT code warned that a state with a gap or unpaired electrons might lie lower, which wasn't pursued. Band edges are the bulk crystal's in the same functional, placed in the cell by the potential at its atoms. For the lower density, only each region's lowest site, and any undistorted rival of a distorted one, were relaxed again by r²SCAN in a wider cell, with spin where they had it and values on 2×3. The meshes leave a change of under about 0.03 eV between the densities unresolved. A site has spin only where a moment is given. Nothing has spin–orbit coupling.", "check_against_measurements": "This method failed its check against measurements: r²SCAN missed 14 segregation and partition energies at silicides and germanides by 0.46 eV (root mean square), against 0.28 eV for guessing zero, though nearly all of those rest on one study each and about half weren't at equilibrium. Its shifts at the lowest site missed 22 measured changes in the effective barrier, mostly at unknown densities of dopant, by 0.26 eV, against 0.29 eV for guessing no change, and had the right sign for only 11 of the 15 that were 0.1 eV or more. No measurement tested the segregation energy from the semiconductor's interior, which site is lowest, the barriers themselves, or any value in HSE06 or at the lower density.", "numerical_checks": "In 24 cases at contacts, r²SCAN single points in VASP came within 0.08 eV of our DFT code's for one segregation energy each and any shift, and a finer k-mesh moved those by up to 0.04 eV. A longer search found no lower site for that energy but for a form of Se in Si that only a dense sheet can take. A slab thinner by a fifth moved four dopants' energies at one contact by up to 0.07 eV from the semiconductor's interior and 0.13 eV from the metal's.", "limits": "This is one ordered interface at 0 K, with one dopant atom in each cell. It has no steps, dislocations, vacancies, clusters or second phases, which can dominate a real sample, and nothing tests whether so much of the dopant would dissolve.", "interface": "Calculated figures here are r²SCAN's, unless another method is named. C54-TiSi₂ (space group Fddd, with a = 8.23, b = 4.78 and c = 8.52 Å before straining) is laid with its (311) face on Si(111), and its [−1 2 1] direction along the semiconductor's [1 0 −1]. The semiconductor has r²SCAN's own lattice, and the contact is strained to fit it, by +1.2% along that direction and +4.1% across it, with a shear strain of 0.7%. That leaves it under a mean tension of 6.1 GPa, which a relaxed film lacks. That stress lowers a dopant's energy inside the contact by about 0.19 eV for each 5 Å³ that it adds, and does the opposite for one that shrinks the crystal. This orientation was picked because it fits a small cell, and needn't be the one in which a real film grows. The Si ends in a plane of 6 Si. The next plane has 8 Si and 4 Ti, and the one over it 8 Si and 4 Ti. The bonds from the semiconductor to the contact, up to 1.2 times the sum of the covalent radii, are 10 Si–Ti of 2.58 to 3.19 Å and 5 Si–Si of 2.35 to 2.54 Å. The slab has 29 Å of the semiconductor under 14 Å of the contact. The contact's far face is held on the strained crystal's sites, and is bare. Hydrogen closes every bond of the semiconductor's far face. The learned potential PET-MAD searched over where each crystal ends and how the two lie, with single atoms of Ti and Si added or removed, and r²SCAN relaxed 10 of its lowest structures. The lowest of those was taken. Short anneals with that potential then found no lower arrangement of the same atoms. The search may have missed a lower structure, and kept only abrupt ones, so any mixing or further reaction of the two crystals is left out. The structure wasn't compared with a measured one.", "definitions": "The segregation energy is that of the cell with Sb on the lowest site found at the interface, less that with it on the lowest found in one side's interior, both in place of Si. It is negative where the dopant prefers the interface, which reaches from about 4.6 Å under the boundary to 4.5 Å over it. The boundary is the height at which Si, below, meets C54-TiSi₂. The energies in sites count from that lowest site at the interface. Every cell is neutral and has one dopant, so in an interior too the dopants form a sheet. Its carriers can pass to the other side, 1 to 2 nm away, so that reference isn't a bulk crystal's at a set Fermi level. The shift is the doped cell's barrier for electrons less the clean cell's, from the electrostatic potential at the deep atoms of each side, so that it includes any band bending in the first 1 to 2 nm. The barrier for holes changes by as much the other way. A barrier lies between the Fermi level and a band edge of bulk Si, and is negative where the Fermi level is in that band. Sb was also tried in place of Ti or as an interstitial, with DFT only where the potential put that near the lowest. Sites that replace different atoms are compared at the chemical potentials that the crystals Si and TiSi₂ set.", "warnings": ["In r²SCAN the fit leaves C54-TiSi₂ under a mean tension of 6.1 GPa, which can move a misfitting dopant's energy there by tenths of an eV from a relaxed film's.", "Some of these results are doubtful; see the notes after them."], "dopant_density_in_1e14_per_cm2": 1.3, "segregation_energy_eV": {"from the interior of Si": {"r2SCAN": -0.86, "HSE06": -0.92}, "from the interior of C54-TiSi₂": {"r2SCAN": -0.51, "HSE06": -0.47}}, "electron_barrier_shift_eV": {"r2SCAN": -0.12, "HSE06": -0.14}, "lowest_site_at_the_interface": {"relaxed_in": "r2SCAN", "place": "the second atomic layer of Si", "sort": "in place of Si", "height_over_the_boundary_A": -1.9, "neighbours": "4 Si at 2.59 to 2.80 Å and 1 Ti at 3.17 Å", "replaces_atom": 117}, "partition_energy_eV": {"inside C54-TiSi₂ less inside Si": {"r2SCAN": -0.35, "HSE06": -0.45}}, "barriers_eV": {"r2SCAN": {"clean": {"for electrons": 0.29, "for holes": 0.49}, "doped": {"for electrons": 0.17, "for holes": 0.61}}, "HSE06": {"clean": {"for electrons": 0.42, "for holes": 0.73}, "doped": {"for electrons": 0.28, "for holes": 0.87}}}, "at_a_lower_density_in_r2SCAN": {"dopant_density_in_1e14_per_cm2": 0.43, "segregation_energy_eV": {"from the interior of Si": -0.79, "from the interior of C54-TiSi₂": -0.55}, "electron_barrier_shift_eV": -0.03, "neighbours_at_the_interface": "4 Si at 2.59 to 2.85 Å and 1 Ti at 3.11 Å"}, "sites": [{"relaxed_in": "r2SCAN", "place": "the interior of Si", "sort": "in place of Si", "height_over_the_boundary_A": -13.7, "neighbours": "4 Si at 2.56 to 2.57 Å", "replaces_atom": 80, "counts_as_the_interface": false, "energy_eV": {"r2SCAN": 0.86, "HSE06": 0.92}, "raises_the_upper_ends_levels_against_the_lowers_by_eV": {"r2SCAN": 0.33}}, {"relaxed_in": "r2SCAN", "place": "the sixth atomic layer of Si", "sort": "in place of Si", "height_over_the_boundary_A": -8.2, "neighbours": "4 Si at 2.56 to 2.57 Å", "replaces_atom": 65, "counts_as_the_interface": false, "energy_eV": {"r2SCAN": 0.75}, "raises_the_upper_ends_levels_against_the_lowers_by_eV": {"r2SCAN": 0.29}}, {"relaxed_in": "r2SCAN", "place": "the third atomic layer of Si", "sort": "in place of Si", "height_over_the_boundary_A": -3.9, "neighbours": "3 Si at 2.57 to 2.58 Å", "replaces_atom": 108, "largest_move_of_another_atom_A": 0.9, "counts_as_the_interface": true, "energy_eV": {"r2SCAN": 0.28, "HSE06": 0.28}, "electron_barrier_shift_eV": {"r2SCAN": -0.09, "HSE06": -0.1}}, {"relaxed_in": "r2SCAN", "place": "the second atomic layer of Si", "sort": "in place of Si", "height_over_the_boundary_A": -1.9, "neighbours": "4 Si at 2.59 to 2.80 Å and 1 Ti at 3.17 Å", "replaces_atom": 117, "counts_as_the_interface": true, "energy_eV": {"r2SCAN": 0.0, "HSE06": 0.0}, "electron_barrier_shift_eV": {"r2SCAN": -0.12, "HSE06": -0.14}}, {"relaxed_in": "r2SCAN", "place": "the first atomic layer of Si", "sort": "in place of Si", "height_over_the_boundary_A": -1.2, "neighbours": "4 Si at 2.56 to 3.18 Å and 2 Ti at 2.74 to 3.38 Å", "replaces_atom": 106, "counts_as_the_interface": true, "energy_eV": {"r2SCAN": 0.2}, "electron_barrier_shift_eV": {"r2SCAN": -0.09}}, {"relaxed_in": "r2SCAN", "place": "the first atomic layer of Si", "sort": "in place of Si", "height_over_the_boundary_A": -0.9, "neighbours": "6 Si at 2.59 to 3.12 Å and 2 Ti at 3.11 to 3.14 Å", "replaces_atom": 110, "counts_as_the_interface": true, "energy_eV": {"r2SCAN": 0.27}, "electron_barrier_shift_eV": {"r2SCAN": -0.1}}, {"relaxed_in": "r2SCAN", "place": "the interior of C54-TiSi₂", "sort": "in place of Si", "height_over_the_boundary_A": 9.9, "neighbours": "5 Ti at 2.70 to 2.87 Å and 3 Si at 2.70 to 2.79 Å", "replaces_atom": 197, "counts_as_the_interface": false, "energy_eV": {"r2SCAN": 0.53}}, {"relaxed_in": "r2SCAN", "place": "the interior of C54-TiSi₂", "sort": "in place of Si", "height_over_the_boundary_A": 9.9, "neighbours": "5 Ti at 2.67 to 2.83 Å and 3 Si at 2.75 to 2.82 Å", "replaces_atom": 198, "counts_as_the_interface": false, "energy_eV": {"r2SCAN": 0.51, "HSE06": 0.47}}], "change_in_an_electrons_potential_energy": {"about": "In r²SCAN, with the dopant on that lowest site: the median over the other atoms in slices of 4 Å, against the deep atoms of Si.", "height_over_the_boundary_A": [-30, -27, -23, -18, -14, -10, -6, -1, 2, 6, 9, 14], "eV": [0.0, 0.0, 0.0, 0.0, 0.0, -0.01, -0.02, 0.06, 0.11, 0.12, 0.12, 0.12]}, "structures": {"about": "Cartesian positions in Å, both relaxed in r²SCAN. The doped one has the lowest site at the interface, and began from PET-MAD's relaxed structure. Atoms count from 1.", "cell": [[-7.6993, 0.0, 0.0], [1.9248, -10.0016, 0.0], [0.0, 0.0, 59.6042]], "boundary_z": 38.16, "held_atoms": [1, 2, 8, 9, 15, 16, 22, 23, 29, 30, 36, 37, 43, 44, 45, 46, 47, 48, 181, 182, 183, 184, 185, 186, 205, 206, 207, 208, 209, 210], "clean": ["Si -0.005 -6.665 7.995", "Si -5.780 -5.554 8.754", "Si -5.777 -5.553 11.109", "Si -3.852 -4.442 11.896", "Si -3.850 -4.442 14.253", "Si -1.925 -3.331 15.039", "Si -1.923 -3.331 17.396", "Si -1.930 -3.331 7.995", "Si -0.005 -2.219 8.755", "Si -0.002 -2.219 11.110", "Si -5.777 -1.108 11.897", "Si -5.774 -1.108 14.254", "Si -1.925 -9.999 15.041", "Si -1.922 -9.998 17.399", "Si -3.855 -6.665 7.995", "Si -1.930 -5.553 8.755", "Si -1.927 -5.553 11.110", "Si -0.002 -4.443 11.897", "Si 0.000 -4.442 14.254", "Si -5.774 -3.331 15.040", "Si -5.772 -3.331 17.397", "Si -5.780 -3.331 7.995", "Si -3.855 -2.220 8.755", "Si -3.852 -2.219 11.110", "Si -1.927 -1.108 11.897", "Si -1.925 -1.108 14.254", "Si 1.925 -9.999 15.040", "Si 1.927 -9.998 17.398", "Si 1.920 -9.999 7.996", "Si -3.855 -8.887 8.755", "Si -3.852 -8.887 11.110", "Si -1.927 -7.776 11.897", "Si -1.925 -7.776 14.254", "Si 0.000 -6.665 15.041", "Si 0.003 -6.665 17.399", "Si -1.930 -9.999 7.996", "Si -0.005 -8.887 8.755", "Si -0.002 -8.887 11.110", "Si -5.777 -7.776 11.897", "Si -5.775 -7.776 14.254", "Si -3.849 -6.665 15.040", "Si -3.847 -6.664 17.398", "H -0.006 -6.665 6.500", "H -1.930 -3.330 6.500", "H -3.855 -6.665 6.500", "H -5.780 -3.330 6.500", "H 1.920 -9.999 6.501", "H -1.930 -9.998 6.501", "Si 0.002 -2.221 18.182", "Si 0.005 -2.221 20.539", "Si -5.770 -1.110 21.323", "Si -5.767 -1.110 23.679", "Si -1.918 -10.000 24.461", "Si -3.841 0.002 26.814", "Si 0.009 -8.898 27.601", "Si 0.013 -8.905 29.954", "Si -5.770 -7.782 30.723", "Si 0.003 -8.887 18.186", "Si 0.005 -8.887 20.544", "Si -5.769 -7.776 21.330", "Si -5.766 -7.776 23.689", "Si -3.843 -6.662 24.479", "Si -3.843 -6.660 26.840", "Si -1.912 -5.556 27.627", "Si -1.909 -5.555 29.989", "Si 0.002 -4.428 30.797", "Si -3.847 -2.221 18.183", "Si -3.844 -2.221 20.540", "Si -1.919 -1.110 21.326", "Si -1.917 -1.111 23.683", "Si 0.009 0.000 24.467", "Si -7.688 -0.001 26.822", "Si -3.839 -8.890 27.604", "Si -3.837 -8.890 29.958", "Si -1.905 -7.797 30.741", "Si -3.847 -8.887 18.184", "Si -3.845 -8.887 20.542", "Si -1.921 -7.775 21.329", "Si -1.920 -7.774 23.686", "Si 0.007 -6.666 24.473", "Si 0.008 -6.667 26.831", "Si -5.773 -5.549 27.622", "Si -5.778 -5.544 29.981", "Si -3.842 -4.434 30.739", "Si -5.771 -5.554 18.186", "Si -5.769 -5.553 20.544", "Si -3.844 -4.442 21.332", "Si -3.841 -4.440 23.691", "Si -1.914 -3.332 24.478", "Si -1.910 -3.331 26.839", "Si 0.013 -2.216 27.630", "Si 0.019 -2.213 29.995", "Si -5.746 -1.100 30.770", "Si -1.922 -5.553 18.185", "Si -1.920 -5.552 20.543", "Si 0.005 -4.442 21.329", "Si 0.008 -4.442 23.688", "Si -5.767 -3.329 24.475", "Si -5.765 -3.327 26.835", "Si -3.836 -2.214 27.612", "Si -3.829 -2.212 29.968", "Si -1.910 -1.112 30.788", "Si -5.774 -7.790 33.065", "Si -3.840 -6.678 33.782", "Si -3.822 -6.613 36.098", "Si -1.895 -5.645 37.032", "Si -0.009 -4.413 33.170", "Si -5.750 -3.319 33.932", "Si -5.720 -3.273 36.301", "Si -3.899 -2.225 37.466", "Si -1.898 -7.793 33.095", "Si 0.013 -6.664 33.854", "Si 0.045 -6.677 36.198", "Si -5.753 -5.545 36.970", "Si -3.858 -4.438 33.085", "Si -1.975 -3.354 33.979", "Si -1.959 -3.311 36.371", "Si 0.027 -2.187 37.013", "Si -5.744 -1.105 33.135", "Si -3.814 -0.003 33.952", "Si -3.743 -0.004 36.336", "Si 0.174 -8.879 37.071", "Si -1.901 -1.131 33.165", "Si -5.744 -9.991 33.901", "Si -5.620 -9.974 36.257", "Si -3.748 -8.755 37.034", "Ti -0.585 -0.309 39.518", "Ti -2.727 -4.400 39.128", "Si -2.671 -1.862 39.653", "Si -5.151 -3.692 39.618", "Si -0.505 -2.902 39.192", "Si -5.870 -1.144 39.292", "Ti -2.636 -8.344 41.699", "Ti -6.647 -2.582 41.297", "Si -4.844 -9.995 41.819", "Si -1.324 -1.669 41.788", "Si -4.409 -0.908 41.263", "Si -0.223 -9.242 41.332", "Ti 1.183 -6.410 44.045", "Ti -2.875 -0.623 43.548", "Si -1.046 -8.055 44.082", "Si -3.338 -9.756 44.017", "Si 1.277 -8.969 43.523", "Si -4.125 -7.315 43.566", "Ti 0.369 -5.284 39.558", "Ti -1.804 -9.588 38.938", "Si -1.866 -6.865 39.484", "Si -4.200 -8.688 39.406", "Si 0.282 -7.881 39.244", "Si -4.886 -6.035 39.141", "Ti -3.541 -3.333 41.757", "Ti -5.676 -7.571 41.178", "Si -5.774 -5.000 41.865", "Si -0.390 -6.683 41.729", "Si -3.433 -5.894 41.279", "Si -1.154 -4.240 41.383", "Ti 0.225 -1.395 44.049", "Ti -1.895 -5.629 43.549", "Si -2.006 -3.050 44.100", "Si -4.299 -4.763 44.017", "Si 0.313 -3.971 43.532", "Si -5.082 -2.299 43.587", "Ti -2.744 -4.474 46.310", "Ti -4.871 -8.693 45.804", "Si -4.969 -6.126 46.361", "Si 0.439 -7.808 46.278", "Si -2.665 -7.044 45.759", "Si -0.352 -5.357 45.844", "Ti -6.671 -2.546 48.572", "Ti -1.094 -6.762 48.063", "Si -1.200 -4.192 48.609", "Si -3.480 -5.863 48.547", "Si -6.568 -5.115 48.041", "Si -4.277 -3.416 48.095", "Ti -2.899 -0.589 50.856", "Ti -5.016 -4.821 50.359", "Si -5.063 -2.253 50.893", "Si 0.284 -3.974 50.809", "Si -2.791 -3.169 50.309", "Si -0.483 -1.494 50.405", "Ti -4.902 -8.685 53.062", "Ti -1.255 -2.908 52.556", "Si -1.350 -0.335 53.104", "Si -3.643 -2.025 53.033", "Si -6.732 -1.256 52.513", "Si -2.514 -9.568 52.584", "Ti -1.781 -9.472 46.307", "Ti -5.828 -3.692 45.814", "Si -5.926 -1.121 46.362", "Si -0.515 -2.813 46.288", "Si -3.613 -2.041 45.768", "Si -1.316 -0.356 45.839", "Ti -5.710 -7.545 48.574", "Ti -2.056 -1.761 48.064", "Si -0.240 -9.191 48.608", "Si -4.445 -0.860 48.547", "Si -7.531 -0.113 48.039", "Si -3.319 -8.417 48.092", "Ti -1.937 -5.592 50.855", "Ti -4.053 -9.821 50.362", "Si -4.098 -7.254 50.894", "Si 1.243 -8.979 50.807", "Si -1.828 -8.170 50.308", "Si 0.481 -6.492 50.409", "Ti -5.864 -3.684 53.062", "Ti -0.293 -7.909 52.556", "Si -0.388 -5.336 53.104", "Si -2.681 -7.026 53.033", "Si -5.769 -6.257 52.513", "Si -3.476 -4.567 52.584"], "doped": ["Si -0.005 -6.665 7.905", "Si -5.780 -5.554 8.664", "Si -5.773 -5.555 11.019", "Si -3.848 -4.444 11.806", "Si -3.842 -4.445 14.163", "Si -1.916 -3.334 14.949", "Si -1.911 -3.335 17.307", "Si -1.930 -3.331 7.905", "Si -0.005 -2.219 8.665", "Si 0.002 -2.221 11.020", "Si -5.772 -1.110 11.807", "Si -5.766 -1.111 14.164", "Si -1.916 -10.002 14.951", "Si -1.911 -10.003 17.309", "Si -3.855 -6.665 7.905", "Si -1.930 -5.553 8.664", "Si -1.923 -5.554 11.019", "Si 0.002 -4.444 11.807", "Si 0.008 -4.445 14.164", "Si -5.766 -3.334 14.950", "Si -5.760 -3.335 17.308", "Si -5.780 -3.331 7.905", "Si -3.855 -2.220 8.665", "Si -3.848 -2.221 11.020", "Si -1.923 -1.110 11.807", "Si -1.917 -1.111 14.164", "Si 1.933 -10.002 14.950", "Si 1.939 -10.003 17.307", "Si 1.920 -9.999 7.905", "Si -3.855 -8.887 8.665", "Si -3.848 -8.888 11.020", "Si -1.922 -7.777 11.807", "Si -1.917 -7.778 14.165", "Si 0.009 -6.668 14.952", "Si 0.014 -6.668 17.310", "Si -1.930 -9.999 7.906", "Si -0.005 -8.887 8.665", "Si 0.002 -8.888 11.020", "Si -5.772 -7.777 11.807", "Si -5.767 -7.778 14.164", "Si -3.841 -6.668 14.951", "Si -3.836 -6.668 17.308", "H -0.006 -6.665 6.410", "H -1.930 -3.330 6.410", "H -3.855 -6.665 6.410", "H -5.780 -3.330 6.410", "H 1.920 -9.999 6.410", "H -1.930 -9.998 6.411", "Si 0.014 -2.224 18.093", "Si 0.020 -2.225 20.450", "Si -5.754 -1.115 21.235", "Si -5.749 -1.116 23.592", "Si -1.899 -10.006 24.376", "Si -3.820 -0.004 26.731", "Si 0.031 -8.899 27.512", "Si 0.036 -8.899 29.865", "Si -5.746 -7.789 30.654", "Si 0.015 -8.892 18.096", "Si 0.021 -8.893 20.454", "Si -5.753 -7.782 21.241", "Si -5.747 -7.783 23.599", "Si -3.821 -6.671 24.386", "Si -3.815 -6.672 26.745", "Si -1.888 -5.566 27.542", "Si -1.882 -5.569 29.907", "Si 0.047 -4.447 30.686", "Si -3.835 -2.224 18.094", "Si -3.829 -2.225 20.452", "Si -1.904 -1.116 21.239", "Si -1.898 -1.117 23.598", "Si 0.028 -0.006 24.381", "Si -7.666 -0.007 26.738", "Si -3.817 -8.898 27.525", "Si -3.814 -8.898 29.883", "Si -1.882 -7.807 30.675", "Si -3.835 -8.892 18.093", "Si -3.830 -8.893 20.451", "Si -1.905 -7.781 21.236", "Si -1.900 -7.782 23.592", "Si 0.025 -6.672 24.378", "Si 0.029 -6.674 26.734", "Si -5.746 -5.563 27.515", "Si -5.746 -5.566 29.868", "Si -3.824 -4.448 30.636", "Si -5.759 -5.558 18.097", "Si -5.753 -5.558 20.455", "Si -3.828 -4.447 21.243", "Si -3.822 -4.447 23.603", "Si -1.895 -3.338 24.394", "Si -1.887 -3.339 26.756", "Si 0.037 -2.223 27.546", "Si 0.047 -2.220 29.913", "Si -5.719 -1.108 30.697", "Si -1.910 -5.557 18.095", "Si -1.905 -5.557 20.453", "Si 0.021 -4.447 21.240", "Si 0.027 -4.447 23.598", "Si -5.748 -3.335 24.387", "Si -5.742 -3.335 26.746", "Si -3.814 -2.221 27.527", "Si -3.806 -2.218 29.884", "Si -1.884 -1.105 30.686", "Si -5.750 -7.794 33.005", "Si -3.811 -6.689 33.734", "Si -3.839 -6.602 36.055", "Si -1.906 -5.783 37.097", "Si 0.071 -4.451 33.052", "Si -5.710 -3.316 33.872", "Si -5.703 -3.283 36.251", "Si -4.140 -2.125 37.627", "Si -1.874 -7.812 33.036", "Si 0.031 -6.680 33.809", "Si 0.047 -6.696 36.163", "Si -5.764 -5.544 36.948", "Si -3.849 -4.464 32.980", "Si -1.911 -3.365 33.688", "Sb -1.967 -3.262 36.275", "Si 0.199 -2.085 37.111", "Si -5.713 -1.108 33.065", "Si -3.789 -0.020 33.914", "Si -3.759 0.010 36.309", "Si 0.184 -8.891 37.039", "Si -1.870 -1.102 33.058", "Si -5.710 -9.999 33.843", "Si -5.598 -9.945 36.206", "Si -3.744 -8.725 36.999", "Ti -0.583 -0.320 39.526", "Ti -2.740 -4.412 39.125", "Si -2.677 -1.859 39.647", "Si -5.168 -3.704 39.618", "Si -0.530 -2.919 39.200", "Si -5.889 -1.177 39.215", "Ti -2.639 -8.345 41.707", "Ti -6.658 -2.575 41.293", "Si -4.844 -9.996 41.831", "Si -1.331 -1.672 41.792", "Si -4.441 -0.905 41.238", "Si -0.230 -9.246 41.325", "Ti 1.181 -6.412 44.048", "Ti -2.882 -0.624 43.548", "Si -1.050 -8.055 44.080", "Si -3.343 -9.752 44.017", "Si 1.276 -8.971 43.521", "Si -4.132 -7.315 43.565", "Ti 0.368 -5.293 39.556", "Ti -1.805 -9.584 38.923", "Si -1.856 -6.888 39.515", "Si -4.194 -8.712 39.389", "Si 0.293 -7.895 39.214", "Si -4.888 -6.038 39.117", "Ti -3.549 -3.332 41.752", "Ti -5.677 -7.577 41.163", "Si -5.788 -5.006 41.870", "Si -0.387 -6.692 41.728", "Si -3.449 -5.898 41.274", "Si -1.163 -4.245 41.384", "Ti 0.217 -1.398 44.049", "Ti -1.902 -5.634 43.543", "Si -2.012 -3.052 44.101", "Si -4.306 -4.763 44.013", "Si 0.306 -3.974 43.533", "Si -5.090 -2.299 43.581", "Ti -2.748 -4.474 46.308", "Ti -4.877 -8.693 45.807", "Si -4.970 -6.127 46.360", "Si 0.435 -7.809 46.278", "Si -2.665 -7.044 45.758", "Si -0.356 -5.360 45.843", "Ti -6.674 -2.546 48.572", "Ti -1.096 -6.763 48.063", "Si -1.202 -4.192 48.609", "Si -3.483 -5.863 48.547", "Si -6.572 -5.116 48.038", "Si -4.280 -3.417 48.094", "Ti -2.900 -0.590 50.856", "Ti -5.018 -4.822 50.359", "Si -5.064 -2.254 50.893", "Si 0.283 -3.976 50.809", "Si -2.793 -3.170 50.310", "Si -0.484 -1.494 50.406", "Ti -4.902 -8.685 53.062", "Ti -1.255 -2.908 52.556", "Si -1.350 -0.335 53.104", "Si -3.643 -2.025 53.033", "Si -6.732 -1.256 52.513", "Si -2.514 -9.568 52.584", "Ti -1.785 -9.473 46.306", "Ti -5.833 -3.695 45.812", "Si -5.932 -1.121 46.361", "Si -0.521 -2.812 46.285", "Si -3.619 -2.042 45.767", "Si -1.319 -0.359 45.841", "Ti -5.711 -7.546 48.573", "Ti -2.059 -1.762 48.066", "Si -0.241 -9.192 48.608", "Si -4.447 -0.862 48.547", "Si -7.535 -0.115 48.038", "Si -3.322 -8.417 48.092", "Ti -1.938 -5.593 50.855", "Ti -4.055 -9.821 50.362", "Si -4.099 -7.254 50.894", "Si 1.242 -8.979 50.807", "Si -1.830 -8.171 50.308", "Si 0.479 -6.492 50.408", "Ti -5.864 -3.684 53.062", "Ti -0.293 -7.909 52.556", "Si -0.388 -5.336 53.104", "Si -2.681 -7.026 53.033", "Si -5.769 -6.257 52.513", "Si -3.476 -4.567 52.584"]}, "notes_on_the_results": {"warnings": ["In r²SCAN a site about halfway to the interior of Si differs from the like site there by −0.11 eV, so that reference depends on its depth or its neighbours."]}, "run_times": ["r²SCAN relaxation in our DFT code, 31 runs (210 atoms): 213 to 519 s each on 16 vCPUs (AMD EPYC).", "search of the dopant's sites with the learned potential PET-MAD (210 atoms): 1,130 s on 16 vCPUs (AMD EPYC).", "r²SCAN single point in our DFT code, 22 runs (210 atoms): 127 to 673 s each on 16 vCPUs (AMD EPYC).", "HSE06 single point in our DFT code, 5 runs (210 atoms): 474 to 676 s each on 60 vCPUs (Intel Xeon).", "HSE06 single point in our DFT code, 5 runs (210 atoms): 208 to 333 s each on 32 vCPUs (AMD EPYC).", "r²SCAN relaxation in our DFT code, 4 runs (630 atoms): 905 to 2,383 s each on 60 vCPUs (Intel Xeon).", "run in our DFT code that needed a larger machine, 2 runs (630 atoms): 871 to 919 s each on 60 vCPUs (Intel Xeon).", "r²SCAN single point in our DFT code, 4 runs (630 atoms): 330 to 924 s each on 60 vCPUs (AMD EPYC, Intel Xeon).", "r²SCAN band edges of a bulk crystal in our DFT code, 2 runs (2 atoms): 5 s each on 16 vCPUs (AMD EPYC).", "HSE06 band edges of a bulk crystal in our DFT code (2 atoms): 7 s on 16 vCPUs (AMD EPYC)."]}